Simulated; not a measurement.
{"formula": "Sr7Au5", "space_group": "C2/m", "property": "orbital make-up of the electronic states", "method": {"name": "r²SCAN, with Löwdin's projections of the states", "program": "our DFT code", "known_error": "In our tests on 61 crystals, our DFT code and VASP agreed within 0.05 eV on a centre and 1 point on a share nine times in ten, but another choice of orbitals often changes a share by 10 to 60% of itself, and typically moves a centre by 0.1 eV, or by 0.3 for an early metal's d and 0.7 for a metal's p."}, "notes": ["Our DFT code projects the states on free atoms' orbitals, made orthogonal by Löwdin's method, and our own script averages over energy, so counts and shares are approximate.", "A shell's centre is the mean energy of the middle 80% of its filled states, over all its element's atoms, and its marks are the means around their 10% and 90% points. Its count includes its share of the bonds, so a formally empty shell has one too.", "Energies are from the Fermi level, and states are counted down to −12 eV. A shell may have gaps between its marks, so its centre is a mean and needn't be a level. Weight in a distant band can pull a mark far out, and the centre too.", "Densities of states are of both spins, and are converged to about 5%, except beside narrow peaks and in dips. Those at the Fermi level are averaged over about 0.1 eV, so beside a steep edge they take in its tail.", "The empty d shell of Sr is projected on for the shares, and not for the counts.", "The d shell of Sr is wide enough to take in part of the neighbours' states, so its weight at the Fermi level can be too high.", "These states are calculated without spin–orbit coupling, which would split Au 5d."], "caution": "Some of these results are doubtful; see the notes after them.", "structure": {"cell": {"a": 14.814, "b": 4.352, "c": 13.48, "beta": 104.89}, "sites": [["Sr", "2a", 0, 0, 0], ["Sr", "4i", 0.1559, 0, 0.5488], ["Sr", "4i", 0.2425, 0, 0.8563], ["Sr", "4i", 0.4612, 0, 0.7161], ["Au", "2d", 0, 0.5, 0.5], ["Au", "4i", 0.2013, 0, 0.3112], ["Au", "4i", 0.3829, 0, 0.0769]], "relaxed_in": "r²SCAN", "starting_structure": "a calculated one from the Alexandria database"}, "values": {"filled_shells": {"Au 5d": {"electrons_per_atom": 9.9, "centre_eV": -4.7, "lower_mark_eV": -4.9, "upper_mark_eV": -4.4}}, "states_at_the_fermi_level_per_eV_per_atom": 0.51, "mean_states_per_eV_per_atom_in_ranges_from_the_fermi_level": {"−1.5 to 0 eV": 0.48, "−0.3 to 0 eV": 0.51, "0 to 0.3 eV": 0.61, "0 to 1.5 eV": 0.81}, "shares_at_the_fermi_level_percent": {"Sr 4d": 55, "Au 5d": 2, "the rest": 44}, "states_at_the_fermi_level_per_eV_per_atom_of_its_element": {"Sr 4d": 0.48, "Au 5d": 0.02}}, "ground_state": {"method": "r²SCAN", "program": "our DFT code", "energy_above_hull_meV_per_atom": 40, "magnetic_order": "none"}, "notes_on_the_results": {"notes": ["Within 1.5 eV of the Fermi level the density of states, per eV and atom and averaged over about 0.1 eV, is highest (1.05) at +1.00 eV. Within 1.5 eV of the Fermi level it is lowest (0.18) at the lower end of that range.", "The rest of the states lies in shells that aren't named, such as most elements' outer s, or in no orbital, as between the atoms. At the Fermi level it is so large that the named shells are a poor description. Most metals' empty p shells aren't projected on, so their neighbours' counts and shares take in part of that weight.", "The remaining notes are on the crystal's structure and ground state.", "Spin–orbit coupling takes the ground state's density of states at the Fermi level from 0.51 to 0.39 per eV per atom."]}, "run_times": {"this_property": ["Our DFT code, r²SCAN single point with density of states, 2 runs (12 atoms, 243 k-points, 1,280-point k-mesh for the density of states): 1.9 to 3.7 min each on 16 vCPUs (Intel Xeon).", "Of these, the runs added for the analysis of the shells (methods run: r²SCAN) used 59 vCPU-minutes.", "Of these, the runs added for the analysis of the Fermi level (methods run: r²SCAN) used 30 vCPU-minutes.", "A calculation may also rest on runs that weren't added for it."]}}